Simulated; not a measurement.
{"formula": "Mg3HfZr", "space_group": "P6_3mc", "property": "orbital make-up of the electronic states", "method": {"name": "r²SCAN, with Löwdin's projections of the states", "program": "our DFT code", "known_error": "In our tests on 61 crystals, our DFT code and VASP agreed within 0.05 eV on a centre and 1 point on a share nine times in ten, but another choice of orbitals often changes a share by 10 to 60% of itself, and typically moves a centre by 0.1 eV, or by 0.3 for an early metal's d and 0.7 for a metal's p."}, "notes": ["Our DFT code projects the states on free atoms' orbitals, made orthogonal by Löwdin's method, and our own script averages over energy, so counts and shares are approximate.", "A shell's centre is the mean energy of the middle 80% of its filled states, over all its element's atoms, and its marks are the means around their 10% and 90% points. Its count includes its share of the bonds, so a formally empty shell has one too.", "Energies are from the Fermi level, and states are counted down to −17 eV. A shell may have gaps between its marks, so its centre is a mean and needn't be a level. Weight in a distant band can pull a mark far out, and the centre too.", "Densities of states are of both spins, and are converged to about 5%, except beside narrow peaks and in dips. Those at the Fermi level are averaged over about 0.1 eV, so beside a steep edge they take in its tail.", "These states are calculated without spin–orbit coupling, which would split Hf 5d."], "caution": "Some of these results are doubtful; see the notes after them.", "values": {"filled_shells": {"Hf 5d": {"electrons_per_atom": 3.4, "centre_eV": -1.39, "lower_mark_eV": -3.2, "upper_mark_eV": -0.3}, "Zr 4d": {"electrons_per_atom": 3.4, "centre_eV": -1.31, "lower_mark_eV": -2.7, "upper_mark_eV": -0.3}}, "states_at_the_fermi_level_per_eV_per_atom": 0.66, "mean_states_per_eV_per_atom_in_ranges_from_the_fermi_level": {"−1.5 to 0 eV": 0.78, "−0.3 to 0 eV": 0.72, "0 to 0.3 eV": 0.54, "0 to 1.5 eV": 0.71}, "shares_at_the_fermi_level_percent": {"Hf 5d": 28, "Zr 4d": 25, "the rest": 47}, "states_at_the_fermi_level_per_eV_per_atom_of_its_element": {"Hf 5d": 0.94, "Zr 4d": 0.81}}, "structure": {"cell": {"a": 3.072, "c": 27.074}, "sites": [["Mg", "2a", 0, 0, 0], ["Mg", "2b", "1/3", "2/3", 0.0987], ["Mg", "2b", "1/3", "2/3", 0.8012], ["Hf", "2b", "1/3", "2/3", 0.4011], ["Zr", "2a", 0, 0, 0.1991]], "relaxed_in": "r²SCAN", "starting_structure": "a calculated one from the Alexandria database"}, "ground_state": {"method": "r²SCAN", "program": "our DFT code", "energy_above_hull_meV_per_atom": 107, "magnetic_order": "none"}, "notes_on_the_results": {"notes": ["Within 1.5 eV of the Fermi level the density of states, per eV and atom and averaged over about 0.1 eV, is highest (1.12) at +0.65 eV. It stays above half of that from +0.28 to +0.97 eV. Within 1.5 eV of the Fermi level it is lowest (0.51) at +0.20 eV.", "The rest of the states lies in shells that aren't named, such as most elements' outer s, or in no orbital, as between the atoms. At the Fermi level it is so large that the named shells are a poor description. Most metals' empty p shells aren't projected on, so their neighbours' counts and shares take in part of that weight."]}, "run_times": {"this_property": ["Our DFT code, r²SCAN single point with density of states (10 atoms, 507 k-points, 1,875-point k-mesh for the density of states): 46 s on 16 vCPUs (Intel Xeon)."]}}